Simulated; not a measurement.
{"step": "Sc(CH3C(CH2)CH3)Cp2* → ScCp2* + CH3C(CH2)CH3*", "abbreviations": {"Cp": "cyclopentadienyl, C5H5"}, "face": "Al₃Sc(111)", "about": "Part of a network of reactions for the thermal atomic layer deposition of Al3Sc on itself. The slab was cut from the crystal at rev-vdW-DF2's lattice (a = 4.094 Å), and is 7.3 Å thick, with its lowest 50% of atoms held and Al and Sc outermost. In rev-vdW-DF2 it had the lowest surface energy of 9 endings of 5 low-index faces that aren't polar, each in its smallest cell, at chemical potentials midway between those of the film's equilibria with its two neighbouring solids. In rev-vdW-DF2's tests of this slab with Cl, CO and an adatom, a finer k-mesh than the energies' moved an energy of adsorption by up to 0.03 eV (2.3%), a wider cell (where the site was the same) by 0.04 eV (2.8%), and more held layers by 0.11 eV (7.6%), where the percentages are of those energies' mean size.", "method": "Plane-wave PAW DFT in our DFT code. rev-vdW-DF2 made the structures and vibrations, from starts that learned potentials proposed, and r²SCAN+rVV10, optB88-vdW and RPBE are single points on those structures. optB88-vdW is close kin to rev-vdW-DF2, so their agreement shows little, and RPBE has no dispersion, so it binds large fragments too weakly. A star marks what is adsorbed. Each fragment is alone in its cell on a clean face, where a film that grows is crowded and rough. Energies are electronic, with no zero-point energy unless they say so. The slab is Al84Sc28, with its lowest 56 atoms held, in a cell of 2.03 nm² by 27.5 Å, with a dipole correction. Its k-mesh is 2×2 shifted for structures and 2×2 shifted for energies, which are extrapolated from a Gaussian smearing of 0.2 eV. Each energy had a search for lower electronic states. rev-vdW-DF2's also tested for a magnet, and the other methods have spin only where it found one. Wavenumbers are with the slab held still, so by the reduced mass the stretch of a bond to one of its atoms is too low, by up to about half where that atom is much the lighter. Reactants and products are each at their lowest found, and apart, from runs that aren't among those timed here. Atoms count as bonded within 1.22 times the sum of their covalent radii plus 0.1 Å, and hollows of different stacking aren't told apart.", "search": "The learned potential PET-MAD began 32 scans, and refined the lowest, which it also tried at 24 other places. Another learned potential climbed from 32 copies of the lowest tops. DFT tried 4 of the lowest paths, and a lower one may exist. Moves between sites and conformers are taken to be faster than the step. One calculator jumped between all these structures, which is the likely cause of any warning on its trajectory's energy.", "known_errors": ["Against 15 barriers of small molecules on Ru, Rh, Ir and NiAl, derived from measurements (three are those of functionals that match molecular beams, one of them RPBE), the mean absolute error was 0.41 eV (46% of the mean size) in rev-vdW-DF2, 0.50 (55%) in r²SCAN+rVV10, 0.35 (39%) in optB88-vdW and 0.16 (18%) in RPBE. On average rev-vdW-DF2 put the 7 from the gas 0.56 eV (77%) too low, the 5 splittings on the surface 0.29 eV (31%) too low and the 3 recombinations 0.28 eV (22%) too high. In rev-vdW-DF2, 29 differences between them of over 0.2 eV (0.87 on average) were 58% off, and 86% had the right sign. So rev-vdW-DF2 missed our pass mark (0.2 eV and 25%, with differences under 50% off and 85% right in sign). RPBE met it. Trends between faces are barely tested. No measured case had a halogen, a precursor or a large ligand, or was on Mo or a silicide.", "In all 26 whole reactions that were checked against tabulated enthalpies (of metal halides, carbonyls and RuO₄), all four methods put the way from the gaseous precursor to the film too far uphill, by a mean 1.6 to 1.9 eV a molecule (47% to 57% of the mean size). Their spread doesn't show this error, and how it's shared among the steps is unknown.", "A random 162 steps were searched again on PET-MAD alone, about three times as hard and from another seed. In rev-vdW-DF2 its top was over 0.1 eV lower (about 14% of a typical barrier) in 24, and that much higher in 11. Only 10 of the lower ones were converged saddles that lead to the products, and those were at most 0.5 eV lower.", "As a test of the program alone, VASP made r²SCAN+rVV10 single points on the same structures for 1099 steps of smaller fragments without spin. Its barriers differed from our DFT code's by a mean 0.004 eV (0.6% of their mean size), and by at most 0.03."], "outcome": "On the lowest proposed path DFT couldn't converge this step's saddle, so the barrier is only an estimate, which may be too high or too low. The top is no stationary point: DFT relaxed it with its reacting coordinates held where PET-MAD's path was highest, and with springs on any other bond within the adsorbate that was about to part. ", "reaction_energy_eV": {"rev-vdW-DF2": -0.62, "r²SCAN+rVV10": -0.6, "optB88-vdW": -0.54, "RPBE": -0.38, "range": "0.24 eV, 45% of their mean size (0.08 eV without RPBE)", "signs": "agree"}, "in_rev-vdW-DF2": {"apart": {"Sc(CH3C(CH2)CH3)Cp2*": "Sc to 1 Al; C to 1 Sc", "ScCp2*": "Sc to 3 Al and 1 Sc; C to 1 Sc (×5)", "CH3C(CH2)CH3*": "no bond to the slab"}, "at_the_top": {"bonds_to_the_slab_Å": {"Sc1–Al(s)": [3.38], "C2–Sc(s)": [2.8]}, "own_bonds_Å": {"Sc1–C2": 2.63, "C2–C5": 1.36, "C5–C6": 1.5, "C5–C10": 1.5, "Sc1–C14": 2.5, "Sc1–C16": 2.47, "C14–C16": 1.42, "Sc1–C18": 2.47, "C16–C18": 1.42, "Sc1–C20": 2.48, "C18–C20": 1.41, "Sc1–C22": 2.49, "C14–C22": 1.42, "C20–C22": 1.42, "Sc1–C24": 2.48, "Sc1–C26": 2.47, "C24–C26": 1.42, "Sc1–C28": 2.5, "C26–C28": 1.42, "Sc1–C30": 2.51, "C28–C30": 1.42, "Sc1–C32": 2.49, "C24–C32": 1.41, "C30–C32": 1.42}, "bader_charge_e": 0.3, "bader_charges_e": {"Sc1": 1.62, "C2": -0.29, "C5": 0.01, "C6": 0.01, "C10": 0.01, "C14": -0.15, "C16": -0.15, "C18": -0.14, "C20": -0.16, "C22": -0.17, "C24": -0.13, "C26": -0.16, "C28": -0.16, "C30": -0.17, "C32": -0.15}, "work_function_eV": {"clean": 4.43, "with_it": 3.62}, "d_band_centre_of_the_bonded_atoms_when_clean_eV": 1.96, "largest_move_of_a_slab_atom_Å": 0.11, "wavenumbers_cm-1": "28 30 42 54 58 62 69 72 84 88 110 120 148 162 177 180 220 233 245 252 295 325 370 385 413 430 595 597 599 604 719 758 766 768 775 780 784 797 811 829 830 832 832 871 874 876 885 925 946 998 1000 1004 1010 1012 1043 1045 1046 1049 1052 1056 1125 1127 1244 1245 1274 1349 1350 1355 1356 1357 1364 1366 1399 1415 1420 1422 1424 1429 1430 1435 1574 2891 2913 2918 2959 2962 3019 3025 3034 3067 3075 3095 3099 3126 3128 3133 3138 3149 3154", "structure_Å": "Sc1 0.00 0.00 3.42; C2 1.06 2.31 2.72; H3 1.84 1.60 2.42; H4 0.02 2.14 2.37; C5 1.39 3.51 3.25; C6 0.36 4.54 3.58; H7 0.58 5.49 3.06; H8 0.38 4.77 4.66; H9 -0.66 4.23 3.30; C10 2.81 3.86 3.59; H11 2.89 4.05 4.67; H12 3.51 3.06 3.30; H13 3.11 4.79 3.08; C14 2.31 -0.19 4.35; H15 2.94 0.69 4.45; C16 1.41 -0.67 5.34; H17 1.24 -0.23 6.31; C18 0.81 -1.86 4.83; H19 0.08 -2.48 5.35; C20 1.32 -2.09 3.54; H21 1.08 -2.94 2.89; C22 2.25 -1.06 3.24; H23 2.84 -0.97 2.33; C24 -1.53 0.20 5.36; H25 -1.16 -0.05 6.35; C26 -2.13 -0.71 4.45; H27 -2.32 -1.77 4.62; C28 -2.50 0.02 3.30; H29 -3.00 -0.39 2.42; C30 -2.10 1.37 3.48; H31 -2.28 2.18 2.77; C32 -1.49 1.47 4.76; H33 -1.09 2.38 5.20; Al(s) 0.47 -0.41 0.10; Sc(s) 1.05 2.45 -0.08"}}, "notes": ["Whatever has over nine atoms other than H is in a wider cell than the rest. Each energy is taken against its own cell's clean slab."], "run_times": ["a search for a fragment's poses with the learned potential PET-MAD (145 atoms): 2,805 s on 16 vCPUs (Intel Xeon).", "a search for a step's saddles with the learned potential PET-MAD (145 atoms): 2,698 s on 16 vCPUs (AMD EPYC).", "rev-vdW-DF2 search for a saddle and its ends in our DFT code, with the learned potential PET-MAD choosing the steps, 2 runs (145 atoms): 431 to 3,269 s each on 16 vCPUs (AMD EPYC).", "rev-vdW-DF2 relaxation of a slab in our DFT code (112 atoms): 53 s on 16 vCPUs (AMD EPYC).", "rev-vdW-DF2 single point on a slab in our DFT code, with a search for lower electronic states, 3 runs (112 to 145 atoms): 47 to 405 s each on 16 vCPUs (AMD EPYC).", "r²SCAN+rVV10 single point on a slab in our DFT code, with a search for lower electronic states, 2 runs (112 to 145 atoms): 149 to 153 s each on 16 vCPUs (AMD EPYC).", "optB88-vdW single point on a slab in our DFT code, with a search for lower electronic states, 2 runs (112 to 145 atoms): 37 to 75 s each on 16 vCPUs (AMD EPYC, Intel Xeon).", "RPBE single point on a slab in our DFT code, with a search for lower electronic states, 2 runs (112 to 145 atoms): 37 to 38 s each on 16 vCPUs (AMD EPYC).", "searches for saddles and their ends with a learned potential, and not DFT (145 atoms): 20 s on one shared H100.", "rev-vdW-DF2 force constants of an adsorbate by finite differences in our DFT code, 6 runs (145 atoms): 698 to 2,542 s each on 16 vCPUs (AMD EPYC, Intel Xeon)."]}